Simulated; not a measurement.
{"formula": "YRh", "space_group": "Pm-3m", "property": "surface energy and work function", "of": {"face": "(1 0 0)", "termination": "half a plane of Rh, with Y at 1.71 Å beneath it as cut"}, "method": {"name": "r²SCAN on a slab", "program": "dft", "known_error": "In our r²SCAN tests, work functions were 0.2 eV too low on average and up to 0.7 (37 faces of 16 crystals), and five elements' mean surface energies within 21% of measurement; compounds' are untested."}, "notes": ["The surface stress is rough: in our test on one face of a metal, it went from 0.8 to 1.9 N/m with the mesh and the thickness.", "The cut leaves half of one plane on each side, and a face that ends in a whole plane can have very different values.", "The cut breaks 34.3 Y–Rh (2.96 Å), 25.7 Rh–Rh (3.42 Å) and 8.6 Y–Y (3.42 Å) bonds per nm², for the two new faces together.", "The slab is bare and stoichiometric. A learned potential (PET-OMat) chose its cut and starting positions, from which r²SCAN relaxed it. A reconstruction may have been missed, and no other thickness was tried."], "values": {"surface_energy_J_per_m2": 1.67, "work_function_eV": 3.61, "tensile_surface_stress_averaged_over_directions_N_per_m": -1.0, "outer_atoms_move_out_from_slab_middle_A": {"Rh": -0.49}}, "structure": {"cell": {"a": 3.416}, "sites": [["Y", "1a", 0, 0, 0], ["Rh", "1b", 0.5, 0.5, 0.5]], "relaxed_in": "r²SCAN", "starting_structure": "a measured one from the Crystallography Open Database", "slab": {"atoms": 20, "thickness_A": 17.1, "surface_cell": {"a": 4.83, "b": 4.83, "gamma": 90.0}}}, "ground_state": {"method": "r²SCAN", "program": "dft", "energy_above_hull_meV_per_atom": 0, "magnetic_order": "none"}, "notes_on_the_results": {"notes": ["Another cut of this face gives 2.0 J/m², as the mean of its two sides.", "Another cut of this face gives 1.81 J/m²."]}, "run_times": {"this_property": ["The learned potential PET-OMat, first guess at the structure, which DFT may not use (2 atoms): 9 s on 4 vCPUs (AMD EPYC).", "The learned potential PET-OMat, screening and relaxations of candidate slabs, 3 runs (at most 112 atoms): from 14 s (1 face) to 29 s (7 faces) on 16 vCPUs (Intel Xeon), summing to 68 s.", "r²SCAN relaxation in a fixed cell, 5 runs (cell with vacuum): from 11 s (10 atoms, 121 k-points, 4 steps) to 36 s (20 atoms, 64 k-points, 4 steps) on 16 vCPUs, summing to 1.7 min.", "r²SCAN relaxation in a fixed cell (32 atoms, 40 k-points, cell with vacuum, 5 steps): 4 s on one H100 GPU.", "r²SCAN single point, 7 runs: from 15 s (4 atoms, 2,736 k-points) to 1.7 min (4 atoms, 2,772 k-points) on 4 vCPUs, summing to 4.6 min.", "r²SCAN single point, 4 runs (cell with vacuum): from 16 s (16 atoms, 144 k-points) to 36 s (32 atoms, 84 k-points) on 16 vCPUs (AMD EPYC), summing to 95 s.", "Together these used 90 vCPU-minutes and 4 s of an H100.", "These runs were for 6 cuts of its faces together."]}}